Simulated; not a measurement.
{"formula": "LiAgGeF6", "space_group": "P-31c", "property": "spin–orbit splittings at the band edges", "method": {"name": "r²SCAN with spin–orbit coupling", "program": "dft", "known_error": "In our tests on 11 semiconductors with no atom heavier than tellurium, r²SCAN's split-off energies were typically 5% under the measured ones (in Carrier and Wei, arXiv:cond-mat/0403409), while its gaps are usually too narrow, and its spin splittings have had only one test against measurement (Sakano et al., arXiv:1205.3005)."}, "notes": ["The bands, and so the gap, were made self-consistent with spin–orbit coupling, with no atom moved.", "The crystal has an inversion, which with time reversal keeps every level twofold, so no band's spins are split.", "The remaining notes are on the crystal's structure and ground state.", "r²SCAN puts Cu's and Ag's filled d levels too high, so such a compound's gap is typically 1 to 2 eV too narrow, and can close."], "values": {"r²SCAN_gap_without_the_coupling_eV": 3.05, "r²SCAN_gap_with_the_coupling_eV": 2.95, "valence_top_at": "Γ", "conduction_bottom_at": "Γ", "valence_spin_splitting_meV": 0, "valence_spin_splitting_coefficient_α_eV_Å": 0, "conduction_spin_splitting_meV": 0, "conduction_spin_splitting_coefficient_α_eV_Å": 0}, "structure": {"cell": {"a": 5.09, "c": 10.406}, "sites": [["Li", "2c", "1/3", "2/3", 0.25], ["Ag", "2b", 0, 0, 0], ["Ge", "2d", "2/3", "1/3", 0.25], ["F", "12i", 0.0308, 0.3858, 0.6516]], "relaxed_in": "r²SCAN", "starting_structure": "a calculated one from the Alexandria database"}, "ground_state": {"method": "r²SCAN", "program": "dft", "energy_above_hull_meV_per_atom": 7, "magnetic_order": "none"}, "notes_on_the_results": {"notes": ["Without the coupling, neither edge is a threefold level that lies clear of the other bands, so no split-off energy is given."]}, "run_times": {"this_property": ["r²SCAN+SOC single point with band energies (18 atoms, 48 k-points, with a search for the band edges over many further k-points): 14 s on 16 vCPUs (AMD EPYC)."]}}